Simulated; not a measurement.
{"formula": "Sr2MnMoO6", "space_group": "P2_1/c", "property": "phonon spectrum", "method": {"name": "harmonic phonons by finite displacements in r²SCAN+U", "program": "The DFT code for the forces and phonopy 4.13 for the interpolation, with our own scripts for the force constants and sums", "known_error": "In our tests of r²SCAN on magnetic insulators, mostly with a U, the highest optical frequency at Γ, without any longitudinal shift, was typically 1% from the measured one and at worst 35% (17 crystals), and the entropy, which lacks the spins' part, up to 22% too low (4)."}, "notes": ["The force constants are from frozen waves at 8 distinct wavevectors, on a superlattice that is at least 11 Å across.", "The LO–TO splitting is from Born charges and ε∞ found by perturbation theory with PBEsol+U, on the crystal as relaxed in PBEsol+U, with a U of 3.9 eV on Mn and 4.38 eV on Mo, so the longitudinal modes and the highest frequency are less sure than the rest.", "The sums over the modes are given whether or not the crystal survives to each temperature, and leave out anharmonicity, thermal expansion and the spins' part.", "An instability between the calculated wavevectors could be missed, as could a weak one to a uniform strain.", "The Debye temperature is that of a Debye spectrum with the same mean frequency, and can lie far from the usual one, which rests on the sound waves.", "The dispersion's lines are in the reciprocal axes of the conventional cell, and run from Γ up to the wave that doubles the primitive cell. A point with * is interpolated, which is least sure for the lowest branches, and can make a real mode imaginary. At ζ = 0 the longitudinal modes have their shift for that direction.", "Wavevectors q are in the reciprocal axes of the conventional cell.", "The remaining notes are on the crystal's structure and ground state.", "In our tests on oxides of divalent Mn or Ni, the gap in r²SCAN with a U was mostly too narrow, by up to 1.8 eV.", "r²SCAN+U can choose the wrong magnetic order, or give one to a crystal that really has none."], "values": {"has_imaginary_modes": false, "highest_frequency_cm-1": 765, "optical_frequencies_at_gamma_cm-1": [87, 87, 91, 96, 108, 110, 122, 124, 131, 133, 136, 138, 145, 145, 146, 156, 166, 167, 174, 184, 189, 190, 202, 205, 212, 231, 232, 237, 244, 255, 256, 281, 301, 318, 329, 336, 374, 380, 386, 404, 427, 434, 436, 441, 461, 523, 527, 527, 554, 560, 568, 570, 575, 594, 672, 751, 764], "frequencies_at_zone_boundary_cm-1": {"q = (1/2, 0, 0)": [61, 75, 79, 80, 88, 92, 94, 101, 104, 108, 108, 121, 136, 142, 150, 155, 159, 161, 173, 185, 185, 192, 200, 203, 211, 212, 216, 224, 227, 229, 248, 251, 263, 275, 282, 301, 333, 343, 344, 351, 393, 397, 417, 426, 438, 443, 464, 466, 505, 512, 517, 520, 562, 568, 573, 578, 721, 724, 762, 762], "q = (1/2, 1/2, 1/2)": [62, 62, 84, 84, 87, 87, 101, 101, 106, 106, 128, 128, 130, 130, 138, 138, 148, 148, 183, 183, 188, 188, 201, 201, 212, 212, 213, 213, 239, 239, 255, 255, 257, 257, 295, 295, 373, 373, 382, 382, 383, 383, 407, 407, 435, 435, 462, 462, 532, 532, 562, 562, 566, 566, 591, 591, 670, 670, 752, 752], "q = (0, 0, 1/2)": [64, 64, 67, 67, 103, 103, 107, 107, 113, 113, 121, 121, 133, 133, 150, 150, 161, 161, 164, 164, 170, 170, 189, 189, 200, 200, 216, 216, 233, 233, 247, 247, 255, 255, 291, 291, 338, 338, 357, 357, 410, 410, 427, 427, 432, 432, 450, 450, 525, 525, 547, 547, 558, 558, 575, 575, 702, 702, 760, 760], "q = (1/2, 0, 1/2)": [68, 68, 81, 81, 90, 90, 100, 100, 107, 107, 129, 129, 137, 137, 151, 151, 153, 153, 170, 170, 185, 185, 194, 194, 214, 214, 222, 222, 238, 238, 244, 244, 259, 259, 300, 300, 332, 332, 365, 365, 397, 397, 414, 414, 451, 451, 454, 454, 508, 508, 546, 546, 566, 566, 575, 575, 707, 707, 760, 760], "q = (0, 1/2, 1/2)": [69, 69, 78, 78, 84, 84, 100, 100, 102, 102, 119, 119, 151, 151, 160, 160, 165, 165, 182, 182, 194, 194, 207, 207, 215, 215, 225, 225, 235, 235, 249, 249, 260, 260, 292, 292, 343, 343, 355, 355, 403, 403, 421, 421, 427, 427, 454, 454, 510, 510, 517, 517, 571, 571, 574, 574, 723, 723, 760, 760], "q = (0, 1/2, 0)": [78, 78, 80, 80, 88, 88, 96, 96, 109, 109, 123, 123, 141, 141, 163, 163, 169, 169, 175, 175, 179, 179, 202, 202, 215, 215, 234, 234, 238, 238, 247, 247, 273, 273, 291, 291, 344, 344, 354, 354, 399, 399, 420, 420, 434, 434, 450, 450, 517, 517, 538, 538, 572, 572, 576, 576, 707, 707, 758, 758], "q = (1/2, 1/2, 0)": [81, 81, 85, 85, 85, 85, 91, 91, 101, 101, 117, 117, 143, 143, 145, 145, 171, 171, 177, 177, 187, 187, 204, 204, 218, 218, 224, 224, 239, 239, 258, 258, 273, 273, 293, 293, 360, 360, 376, 376, 388, 388, 402, 402, 448, 448, 449, 449, 522, 522, 560, 560, 572, 572, 579, 579, 687, 687, 754, 754]}, "dispersion_cm-1": {"(ζ, 0, 0)": {"ζ = 0": [0, 0, 0, 87, 88, 91, 96, 108, 110, 122, 130, 131, 133, 136, 139, 145, 145, 146, 161, 166, 167, 174, 184, 190, 200, 202, 212, 225, 232, 237, 244, 254, 256, 267, 281, 301, 318, 331, 374, 380, 386, 404, 427, 431, 435, 436, 441, 461, 523, 527, 527, 554, 560, 568, 573, 595, 672, 710, 751, 764], "ζ = 1/4*": [39, 51, 87, 88, 91, 93, 100, 100, 106, 108, 122, 128, 136, 143, 146, 147, 156, 158, 159, 170, 173, 178, 189, 203, 204, 206, 218, 225, 228, 241, 241, 260, 263, 267, 289, 295, 322, 332, 350, 365, 394, 404, 414, 428, 437, 448, 455, 457, 513, 516, 525, 546, 560, 564, 572, 583, 697, 718, 757, 763], "ζ = 1/2": [61, 75, 79, 80, 88, 92, 94, 101, 104, 108, 108, 121, 136, 142, 150, 155, 159, 161, 173, 185, 185, 192, 200, 203, 211, 212, 216, 224, 227, 229, 248, 251, 263, 275, 282, 301, 333, 343, 344, 351, 393, 397, 417, 426, 438, 443, 464, 466, 505, 512, 517, 520, 562, 568, 573, 578, 721, 724, 762, 762]}, "(0, ζ, 0)": {"ζ = 0": [0, 0, 0, 87, 87, 91, 99, 108, 110, 122, 124, 131, 135, 136, 138, 145, 146, 156, 159, 166, 167, 184, 189, 189, 202, 205, 212, 225, 231, 237, 238, 255, 256, 262, 287, 301, 329, 336, 374, 380, 384, 404, 409, 427, 436, 437, 441, 461, 523, 527, 527, 554, 568, 570, 575, 594, 672, 704, 751, 764], "ζ = 1/4*": [45, 51, 69, 78, 90, 97, 104, 104, 109, 115, 122, 123, 139, 142, 148, 151, 152, 160, 166, 168, 175, 192, 195, 201, 202, 209, 217, 232, 242, 242, 244, 253, 260, 268, 284, 297, 332, 338, 370, 374, 375, 409, 412, 428, 431, 437, 444, 457, 518, 521, 528, 550, 570, 571, 574, 587, 687, 707, 752, 764], "ζ = 1/2": [78, 78, 80, 80, 88, 88, 96, 96, 109, 109, 123, 123, 141, 141, 163, 163, 169, 169, 175, 175, 179, 179, 202, 202, 215, 215, 234, 234, 238, 238, 247, 247, 273, 273, 291, 291, 344, 344, 354, 354, 399, 399, 420, 420, 434, 434, 450, 450, 517, 517, 538, 538, 572, 572, 576, 576, 707, 707, 758, 758]}, "(0, 0, ζ)": {"ζ = 0": [0, 0, 0, 87, 87, 91, 96, 108, 110, 122, 129, 131, 133, 136, 145, 145, 146, 152, 156, 166, 167, 174, 187, 190, 200, 202, 212, 227, 232, 237, 244, 251, 256, 269, 281, 302, 318, 336, 373, 380, 386, 404, 422, 427, 435, 436, 441, 461, 523, 527, 527, 554, 560, 568, 575, 595, 672, 712, 751, 764], "ζ = 1/4*": [37, 37, 63, 81, 85, 97, 99, 103, 106, 124, 127, 128, 134, 140, 144, 146, 154, 159, 159, 165, 173, 175, 186, 192, 193, 203, 205, 226, 227, 241, 247, 250, 255, 262, 285, 297, 323, 340, 358, 375, 395, 412, 424, 424, 434, 439, 440, 458, 525, 526, 531, 555, 559, 564, 575, 583, 685, 710, 754, 763], "ζ = 1/2": [64, 64, 67, 67, 103, 103, 107, 107, 113, 113, 121, 121, 133, 133, 150, 150, 161, 161, 164, 164, 170, 170, 189, 189, 200, 200, 216, 216, 233, 233, 247, 247, 255, 255, 291, 291, 338, 338, 357, 357, 410, 410, 427, 427, 432, 432, 450, 450, 525, 525, 547, 547, 558, 558, 575, 575, 702, 702, 760, 760]}}, "density_of_states": {"bin_width_cm-1": 40, "percent_of_modes": [0, 5, 13, 10, 11, 10, 8, 3, 4, 5, 6, 5, 2, 5, 7, 0, 0, 3, 2, 1]}, "mean_frequency_cm-1": 304, "mean_frequency_by_element_cm-1": {"Sr": 126, "Mn": 199, "Mo": 262, "O": 388}, "debye_temperature_of_the_mean_frequency_K": 583, "widest_gap_cm-1": 75, "branch_groups": [{"branches": 36, "range_cm-1": [0, 302], "kinetic_energy_percent": {"O": 41, "Sr": 33, "Mn": 16, "Mo": 10}}, {"branches": 12, "range_cm-1": [315, 466], "kinetic_energy_percent": {"O": 81, "Mo": 15}}, {"branches": 8, "range_cm-1": [505, 595], "kinetic_energy_percent": {"O": 95}}, {"branches": 2, "range_cm-1": [670, 724], "kinetic_energy_percent": {"O": 90}}, {"branches": 2, "range_cm-1": [751, 765], "kinetic_energy_percent": {"O": 100}}], "zero_point_energy_meV_per_atom": 56.5, "vibrational_free_energy_meV_per_atom": {"50 K": 56, "100 K": 54, "200 K": 42, "298 K": 22, "600 K": -77, "1000 K": -266}, "vibrational_entropy_J_per_K_mol_atoms": {"50 K": 1.8, "100 K": 6.5, "200 K": 15.9, "298 K": 23.4, "600 K": 38.9, "1000 K": 51.1}, "isochoric_heat_capacity_J_per_K_mol_atoms": {"50 K": 4.1, "100 K": 10.0, "200 K": 17.0, "298 K": 20.3, "600 K": 23.5, "1000 K": 24.4}, "isochoric_specific_heat_at_298_K_J_per_g_K": 0.481, "mean_on_site_force_constant_N_per_m": {"Sr": 104, "Mn": 142, "Mo": 524, "O": 174}, "rms_displacement_along_one_axis_at_298_K_Å": {"Sr": 0.092, "Mn": 0.075, "Mo": 0.063, "O": 0.096}, "rms_displacement_along_one_axis_at_0_K_Å": {"Sr": 0.043, "Mn": 0.042, "Mo": 0.032, "O": 0.061}, "rms_displacement_by_axis_at_298_K_Å": {"Sr": {"a": 0.09, "b": 0.095, "c": 0.091}, "Mn": {"a": 0.075, "b": 0.075, "c": 0.077}, "Mo": {"a": 0.062, "b": 0.063, "c": 0.064}, "O": {"a": 0.093, "b": 0.099, "c": 0.096}}}, "structure": {"cell": {"a": 5.662, "b": 5.676, "c": 9.788, "beta": 125.23}, "sites": [["Sr", "4e", 0.2543, 0.0281, 0.7495], ["Mn", "2a", 0, 0, 0], ["Mo", "2d", 0.5, 0, 0.5], ["O", "4e", 0.2011, 0.0128, 0.2642], ["O", "4e", 0.2655, 0.7047, 0.0321], ["O", "4e", 0.3317, 0.2317, 0.034]], "relaxed_in": "r²SCAN+U (U = 1.7 eV on Mn and 2.7 eV on Mo)", "starting_structure": "a measured one from the Crystallography Open Database"}, "ground_state": {"method": "r²SCAN+U", "program": "dft", "energy_above_hull_meV_per_atom": 0, "magnetic_order": "antiferromagnetic"}, "notes_on_the_results": {"notes": ["The optical frequencies at Γ are without the shift of the longitudinal modes, which takes none above the highest.", "The zone's boundary is listed only where a wave doubles the cell. The softest mode there has 60% of its kinetic energy on Sr, 22% on O and 18% on Mo.", "The forces are those of its calculated antiferromagnetic order at 0 K."]}, "run_times": {"this_property": ["r²SCAN+U single point, 145 runs (spin-polarised): from 39 s (40 atoms, 48 k-points) to 4.1 min (80 atoms, 24 k-points) on 16 vCPUs (AMD EPYC), summing to 5.1 h.", "PBEsol+U single point (40 atoms, 16 k-points, spin-polarised): 37 s on 4 vCPUs (AMD EPYC).", "PBEsol+U single point (40 atoms, 80 k-points, spin-polarised): 29 s on 16 vCPUs (AMD EPYC).", "PBEsol+U relaxation (40 atoms, 16 k-points, spin-polarised, 6 steps): 24 s on 16 vCPUs (AMD EPYC).", "PBEsol+U single point with band energies, 2 runs (40 atoms, 80 k-points, spin-polarised): 39 s (bands at 23 k-points) and 74 s (bands at 72 k-points) on 16 vCPUs (AMD EPYC).", "PBEsol+U DFPT permittivity and Born charges with their ground state (40 atoms, 32 k-points, 128-point k-mesh for the field's response in a reduced basis, spin-polarised): 9.8 min on 32 vCPUs (AMD EPYC).", "phonopy, phonon spectrum and thermal properties from given force constants (20 atoms): 16 s on 4 vCPUs (Intel Xeon).", "phonopy, phonon density of states from given force constants (20 atoms): 6 s on 4 vCPUs (Intel Xeon).", "phonopy, phonon dispersion from given force constants (20 atoms): 2 s on 4 vCPUs (Intel Xeon).", "Together these used 88 vCPU-hours."]}}